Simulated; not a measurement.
{"formula": "Zr2TaAl", "space_group": "P4/mmm", "property": "electric field gradients and quadrupole couplings", "method": {"name": "r²SCAN", "program": "dft", "known_error": "In our tests on 74 crystals, 83 quadrupole couplings of various elements lay typically 10% from the measured ones, and within 25% four times in five, though small ones can be far off."}, "notes": ["The gradients are for atoms at rest. Vzz is the tensor's principal value of largest size. A coupling is the size of eQVzz/h, for the isotope's tabulated quadrupole moment Q (Stone, IAEA, INDC(NDS)-0833, 2021).", "Spin–orbit coupling is left out, which can move the gradients at and beside Ta. In our tests it moved some heavy elements' by next to nothing, and Bi's in Bi₂Se₃ by over half."], "caution": "Some of these results are doubtful; see the notes after them.", "values": {"sites": {"Zr": {"Vzz_1e21_V_per_m2": 2.98, "asymmetry": 0.0, "isotope": "91Zr", "quadrupole_coupling_size_MHz": 12.7, "highest_NQR_line_MHz": 3.81}, "Ta": {"Vzz_1e21_V_per_m2": 15.6, "asymmetry": 0.0, "isotope": "181Ta", "quadrupole_coupling_size_MHz": 1197, "highest_NQR_line_MHz": 257}, "Al": {"Vzz_1e21_V_per_m2": -0.94, "asymmetry": 0.0, "Vzz_axis": "along c (towards a neighbouring Ta)", "isotope": "27Al", "quadrupole_coupling_size_MHz": 3.33, "highest_NQR_line_MHz": 0.999}}}, "structure": {"cell": {"a": 3.495, "c": 6.532}, "sites": [["Zr", "2g", 0, 0, 0.2484], ["Ta", "1c", 0.5, 0.5, 0], ["Al", "1d", 0.5, 0.5, 0.5]], "relaxed_in": "r²SCAN", "starting_structure": "a guess, made by putting other elements into a known structure and scaling its cell"}, "ground_state": {"method": "r²SCAN", "program": "dft", "energy_above_hull_meV_per_atom": 125, "magnetic_order": "none"}, "notes_on_the_results": {"notes": ["By Löwdin's projections, Al's p orbital along the axis of Vzz holds 0.88 electrons, and the two across it 0.80 each on average. These counts move charge from anions to cations, so they compare only between sites with like neighbours, and to about 0.03 electron. In our tests an imbalance of under 0.2 electron followed the gradient poorly.", "At Zr and Ta, a coarser mesh of k-points may change the gradient by up to a quarter, or by 0.04 × 10²¹ V/m² where it is small."]}, "run_times": {"this_property": ["r²SCAN single point with electric field gradients (4 atoms, 12,288 k-points): 8 s on 16 vCPUs (AMD EPYC).", "r²SCAN single point with electric field gradients (4 atoms, 5,054 k-points): 17 s on 4 vCPUs (AMD EPYC).", "r²SCAN single point (4 atoms, 2,560 k-points): 15 s on 4 vCPUs (AMD EPYC).", "Together these used 4.3 vCPU-minutes."]}}